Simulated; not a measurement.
{"material": "amorphous In₅₆Zn₂₃Sn₂₁ oxide", "family": "amorphous oxide semiconductors", "design": {"base": "In", "second": "Zn", "second_percent": 23, "third": "Sn", "third_percent": 21, "fourth": null, "fourth_percent": 0}, "nominal_atomic_percent": {"In": 22.49, "O": 59.84, "Sn": 8.43, "Zn": 9.24}, "method": "One cell of this glass, which learned potentials quenched from the melt and DFT then relaxed. One cell's values scatter about the glass's. Springs kept the hot anions from pairing. So fast a quench leaves more disorder than a real glass has, and the composition may really crystallise or unmix. VASP then calculated the cells in r²SCAN+rVV10 at one k-point, without spin. A cell counts as relaxed if no force is over 0.15 eV/Å. A learned potential proposes how the ions follow a strain or a field, and directions in which it slides are pinned. That can leave one cell's modulus a fifth too high. The moduli are Voigt's averages, an upper bound. Neighbours are counted within 1.32 times the cation's usual distance to its three nearest anions, and their means are over the cations. The mean bond length averages each kind of bond's median. The formation energy is from the elements' crystals and molecules, whose runs had their own cutoff and k-meshes, with no correction. The electrons' responses are plain r²SCAN's. ε∞ is from our DFT code, by perturbation theory on a 3×3×3 mesh, with the cells as VASP had relaxed them. The ions' part of κ is VASP's, with Born charges from a finite field at one k-point. The spectrum is VASP's, of independent electrons on a 3×3×3 mesh, with the empty bands raised by HSE06's shift. Tauc's line is fitted where α is 30,000 to 200,000 per cm, and no gap is given where it ends well below the cells' lowest transitions. The index is at 633 nm, from our DFT code's ε∞, with that spectrum's dispersion.", "check_against_measurements": {"summary": "Against measurements on dense films and bulk glasses of oxides and oxynitrides, this method's mean error, and its root-mean-square error in a change, were: density 1% low and 5% (45 cases); Young's modulus 18% low and 21% (29 cases); index 1% high and 3% (34 cases); dielectric constant κ 3% low and 37% (76 cases); Tauc gap 13% low and 23% (31 cases, and 1 with no value). Over amorphous materials of all sorts, they were 1% high and 2% for 50 bond lengths, and 1% high and 13% for 53 coordination numbers. No formation energy or thermal conductivity was compared. Those cases had ε∞ from VASP's finite field at one k-point, so the index and κ with our DFT code's ε∞ haven't been compared with measurements.", "properties": {"density": {"bar": "met", "least_change_taken_as_resolved": "12%"}, "Young's modulus": {"bar": "missed, with an error in a change of 21% (23% among films), against a bar of 11% and 64% for predicting no change", "least_change_taken_as_resolved": "26%"}, "refractive index": {"bar": "missed, with an error in a change of 4.1% among films, against a bar of 3.5% and 19% for predicting no change", "least_change_taken_as_resolved": "7%"}, "dielectric constant κ": {"bar": "missed, with an error in a change of 37% (45% among films), against a bar of 15% and 90% for predicting no change", "least_change_taken_as_resolved": "57%"}, "mean bond length": {"bar": "missed, with an error in a change of 2.7% among films, against a bar of 2% and 22% for predicting no change", "least_change_taken_as_resolved": "4%"}, "mean coordination number": {"bar": "missed, with an error in a change of 13% (15% among films), against a bar of 10% and 69% for predicting no change", "least_change_taken_as_resolved": "17%"}}}, "atoms_in_the_cell": {"In": 22, "O": 58, "Sn": 8, "Zn": 9}, "density_g_per_cm3": 6.66, "youngs_modulus_gpa": 128.389, "mean_coordination": 5.359, "mean_bond_length_angstrom": 2.118, "formation_energy_ev_per_atom": -1.743, "static_dielectric_constant": 15.768, "refractive_index": 2.221, "bulk_modulus_gpa": 123.39, "shear_modulus_gpa": 48.391, "electronic_dielectric_constant": 4.555, "hse06_gap_between_levels_at_gamma_ev": 1.815, "failures": [], "structure_from_the_learned_potential": {"cubic_cell_side_angstrom": 10.81, "positions_angstrom": {"In": [[6.448, 10.151, 0.814], [9.55, 9.882, 1.367], [1.4, 7.037, 0.423], [8.105, 0.469, 7.172], [3.774, 1.634, 3.157], [9.199, 3.621, 5.302], [9.844, 4.436, 1.442], [9.714, 5.387, 8.548], [6.643, 4.16, 7.269], [0.704, 1.269, 4.089], [8.108, 7.687, 10.238], [5.725, 9.389, 4.316], [0.457, 0.944, 7.344], [1.762, 3.708, 9.242], [1.666, 4.257, 3.482], [5.798, 1.506, 5.701], [4.089, 4.966, 1.309], [1.539, 5.982, 6.342], [1.212, 1.966, 1.031], [4.879, 1.785, 10.54], [2.68, 10.344, 9.649], [7.78, 7.104, 6.133]], "O": [[10.297, 1.884, 5.671], [4.393, 0.234, 4.702], [0.004, 3.365, 10.527], [6.921, 9.274, 9.741], [0.491, 6.923, 9.415], [9.51, 1.289, 8.466], [4.369, 7.965, 9.616], [8.147, 3.631, 9.093], [9.727, 9.904, 6.88], [1.401, 10.629, 5.633], [8.711, 5.881, 2.674], [7.077, 1.297, 10.586], [6.109, 0.418, 7.641], [5.398, 8.762, 2.15], [0.615, 4.619, 7.698], [2.97, 5.44, 4.604], [2.873, 5.147, 10.299], [7.942, 8.49, 1.444], [2.698, 1.756, 10.35], [3.997, 8.298, 4.987], [10.784, 8.201, 1.781], [7.579, 2.498, 6.381], [8.903, 5.705, 10.518], [3.366, 6.004, 7.286], [8.392, 2.571, 3.648], [2.292, 9.076, 0.525], [5.834, 5.115, 8.916], [10.173, 0.934, 0.635], [2.934, 3.329, 2.001], [0.101, 5.214, 4.692], [10.229, 10.37, 3.667], [3.604, 9.958, 7.748], [9.486, 7.744, 4.872], [0.202, 2.925, 2.662], [0.92, 10.227, 8.692], [8.615, 5.11, 6.652], [2.374, 2.512, 4.606], [5.247, 1.071, 1.732], [0.663, 5.635, 1.975], [6.118, 5.667, 5.867], [5.57, 2.764, 3.746], [6.955, 7.765, 4.242], [6.112, 8.273, 6.933], [3.134, 6.825, 1.724], [0.776, 7.912, 6.786], [6.431, 6.421, 0.498], [4.691, 10.574, 10.195], [5.541, 3.593, 0.557], [1.973, 0.507, 2.501], [7.223, 10.763, 5.147], [2.032, 2.225, 7.79], [7.786, 0.332, 2.206], [8.861, 7.352, 8.113], [4.839, 3.261, 6.336], [9.624, 9.133, 10.165], [1.289, 8.077, 3.962], [5.411, 5.597, 2.877], [8.133, 3.36, 0.989]], "Sn": [[6.922, 2.238, 2.26], [10.406, 6.834, 3.336], [10.555, 8.6, 8.478], [8.948, 2.021, 10.199], [7.041, 4.682, 10.465], [6.861, 6.991, 2.426], [5.409, 9.432, 8.457], [0.044, 9.137, 5.315]], "Zn": [[5.082, 4.621, 4.565], [4.706, 6.986, 6.338], [4.161, 8.247, 0.702], [4.109, 6.157, 9.04], [3.175, 9.855, 5.91], [3.028, 2.85, 6.371], [3.177, 7.171, 3.659], [8.607, 0.615, 4.008], [1.552, 9.386, 2.344]]}}, "structure_relaxed_by_dft": {"cubic_cell_side_angstrom": 10.757, "positions_angstrom": {"In": [[6.429, 10.119, 0.818], [9.522, 9.839, 1.382], [1.404, 6.99, 0.405], [8.045, 0.45, 7.146], [3.75, 1.618, 3.135], [9.153, 3.612, 5.277], [9.795, 4.405, 1.437], [9.674, 5.343, 8.512], [6.626, 4.132, 7.241], [0.699, 1.259, 4.055], [8.073, 7.65, 10.199], [5.69, 9.346, 4.3], [0.448, 0.948, 7.296], [1.762, 3.693, 9.185], [1.663, 4.236, 3.458], [5.741, 1.501, 5.694], [4.077, 4.946, 1.306], [1.52, 5.954, 6.299], [1.219, 1.964, 1.011], [4.883, 1.776, 10.448], [2.653, 10.321, 9.602], [7.745, 7.074, 6.108]], "O": [[10.237, 1.874, 5.626], [4.353, 0.233, 4.678], [10.757, 3.354, 10.455], [6.907, 9.24, 9.691], [0.491, 6.866, 9.348], [9.461, 1.291, 8.408], [4.369, 7.904, 9.565], [8.119, 3.63, 9.033], [9.652, 9.836, 6.84], [1.383, 10.584, 5.594], [8.66, 5.841, 2.672], [7.038, 1.278, 10.451], [6.049, 0.428, 7.626], [5.369, 8.728, 2.154], [0.615, 4.577, 7.636], [2.986, 5.396, 4.58], [2.844, 5.127, 10.266], [7.908, 8.459, 1.458], [2.71, 1.763, 10.285], [3.977, 8.253, 4.974], [10.735, 8.141, 1.763], [7.547, 2.469, 6.349], [8.87, 5.676, 10.49], [3.329, 5.952, 7.257], [8.341, 2.607, 3.623], [2.274, 9.029, 0.501], [5.772, 5.034, 8.894], [10.149, 0.921, 0.609], [2.917, 3.305, 1.977], [0.113, 5.195, 4.667], [10.165, 10.318, 3.632], [3.57, 9.901, 7.719], [9.438, 7.696, 4.846], [0.193, 2.9, 2.642], [0.902, 10.183, 8.641], [8.586, 5.092, 6.616], [2.357, 2.504, 4.58], [5.225, 1.08, 1.715], [0.675, 5.592, 1.959], [6.09, 5.639, 5.853], [5.513, 2.761, 3.759], [6.924, 7.731, 4.233], [6.085, 8.248, 6.897], [3.129, 6.797, 1.718], [0.78, 7.879, 6.75], [6.393, 6.396, 0.492], [4.662, 10.496, 10.173], [5.535, 3.566, 0.594], [1.971, 0.498, 2.473], [7.173, 10.708, 5.121], [2.027, 2.2, 7.758], [7.761, 0.381, 2.173], [8.806, 7.312, 8.08], [4.813, 3.241, 6.379], [9.598, 9.083, 10.131], [1.294, 8.032, 3.946], [5.41, 5.55, 2.862], [8.095, 3.325, 0.975]], "Sn": [[6.861, 2.272, 2.269], [10.359, 6.797, 3.309], [10.501, 8.553, 8.434], [8.91, 2.009, 10.142], [7.012, 4.657, 10.422], [6.832, 6.956, 2.422], [5.375, 9.379, 8.428], [0.034, 9.093, 5.282]], "Zn": [[5.023, 4.61, 4.568], [4.675, 6.947, 6.325], [4.151, 8.227, 0.691], [4.084, 6.107, 8.999], [3.148, 9.814, 5.884], [2.993, 2.891, 6.34], [3.18, 7.139, 3.638], [8.553, 0.64, 3.993], [1.574, 9.324, 2.329]]}}, "run_times": ["r²SCAN response to a field in our DFT code, 4 runs (97 to 100 atoms): 27 to 34 s each on one H100."]}